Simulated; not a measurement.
{"formula": "La3CuSnSe7", "space_group": "P6_3", "property": "electric field gradients and quadrupole couplings", "method": {"name": "r²SCAN+rVV10", "program": "dft", "known_error": "In our tests on 74 crystals, 83 quadrupole couplings of various elements lay typically 10% from the measured ones, and within 25% four times in five, though small ones can be far off."}, "notes": ["The gradients are for atoms at rest. Vzz is the tensor's principal value of largest size. A coupling is the size of eQVzz/h, for the isotope's tabulated quadrupole moment Q (Stone, IAEA, INDC(NDS)-0833, 2021). A site's number counts its element's sites in the structure's order.", "Spin–orbit coupling is left out, which can move the gradients at and beside Sn. In our tests it moved some heavy elements' by next to nothing, and Bi's in Bi₂Se₃ by over half.", "The remaining notes are on the crystal's structure and ground state.", "r²SCAN+rVV10 puts Cu's and Ag's filled d levels too high, so such a compound's gap is typically 0.6 to 1.1 eV too narrow, and can close."], "caution": "Some of these results are doubtful; see the notes after them.", "structure": {"cell": {"a": 10.719, "c": 6.313}, "sites": [["La", "6c", 0.1372, 0.3561, 0], ["Cu", "2a", 0, 0, 0.4624], ["Sn", "2b", "1/3", "2/3", 0.5805], ["Se", "2b", "1/3", "2/3", 0.1865], ["Se", "6c", 0.0858, 0.5702, 0.7452], ["Se", "6c", 0.099, 0.2532, 0.475]], "relaxed_in": "r²SCAN+rVV10", "starting_structure": "a calculated one from the Materials Project"}, "values": {"sites": {"La": {"Vzz_1e21_V_per_m2": 8.04, "asymmetry": 0.95, "isotope": "139La", "quadrupole_coupling_size_MHz": 40.1, "highest_NQR_line_MHz": 7.75}, "Cu": {"Vzz_1e21_V_per_m2": 6.85, "asymmetry": 0.0, "Vzz_axis": "along c", "isotope": "63Cu", "quadrupole_coupling_size_MHz": 36.5, "highest_NQR_line_MHz": 18.2}, "Sn": {"Vzz_1e21_V_per_m2": -2.32, "asymmetry": 0.0}, "Se1": {"Vzz_1e21_V_per_m2": 29.3, "asymmetry": 0.0}, "Se2": {"Vzz_1e21_V_per_m2": 29.7, "asymmetry": 0.08}, "Se3": {"Vzz_1e21_V_per_m2": 7.67, "asymmetry": 0.91}}}, "ground_state": {"method": "r²SCAN+rVV10", "program": "dft", "energy_above_hull_meV_per_atom": 0, "magnetic_order": "none"}, "notes_on_the_results": {"notes": ["By Löwdin's projections, Cu's d orbitals hold 9.78 electrons, and dxy + dx²−y² − (dxz + dyz)/2 − dz² is −0.10, with z along the axis of Vzz. These counts move charge from anions to cations, so they compare only between sites with like neighbours, and to about 0.03 electron. A positive imbalance makes Vzz more positive, but uneven p orbitals, which aren't counted, often outweigh it.", "Where the asymmetry is near 1, Vzz's sign and axis say little."]}, "run_times": {"this_property": ["r²SCAN+rVV10 single point with electric field gradients (24 atoms, 96 k-points): 30 s on 16 vCPUs (AMD EPYC).", "r²SCAN+rVV10 single point (24 atoms, 96 k-points): 40 s on 16 vCPUs (AMD EPYC).", "Together these used 19 vCPU-minutes."]}}